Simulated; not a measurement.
{"formula": "CaSe", "space_group": "Fm-3m", "property": "barrier to an ion's migration", "of": {"ion": "Ca", "charge": 2, "mechanism": "vacancy", "path": "the easiest"}, "method": {"name": "r²SCAN+rVV10 in a supercell, on paths from nudged elastic bands in the learned potential PET-MAD", "program": "The DFT code, with UPET 0.3.1 and ASE 3.30 for the paths", "known_error": "For doubly charged ions in crystals without moments we have compared only four barriers with measurements, which plain r²SCAN missed by 0.1 to 0.3 eV, three of them too low."}, "notes": ["The barrier is the least energy, above the lowest form of one isolated vacancy, at which the hops that were found join into an endless path. The energy to make the vacancy, its binding to other defects, and zero-point motion are left out.", "The supercell has 54 atoms and repeats every 12.5 Å, with the crystal's lattice held. The vacancy is made by removing Ca²⁺, against a uniform background charge, so no polaron goes with it.", "The potential's own figures, the neighbours at the saddle and the size corrections come from structures that the learned potential PET-MAD relaxed and DFT didn't. The potential was trained on r²SCAN, and has no notion of charge.", "Each energy has its own size correction, for the strain between the defect and its periodic copies, which the potential finds in a cell of 324 atoms. By a sum over point charges, the charge's interaction with its copies makes the barrier too high by about 0.8 eV divided by the static permittivity, which wasn't calculated.", "Fixed settings of the search for hops, unless a run says otherwise: BFGS relaxes the defect's forms to 0.015 eV/Å or for 150 steps, whichever comes first. Each hop is first relaxed halfway along, in up to 5 of the roomiest ways past the atoms in between. Only hops that may bear on a barrier, and a few more, get a band, by one of those ways. Another way gets one only if its middle lies below that band's top, so a lower way can be missed. A band starts with 5 to 9 images between its ends, and has springs of 1 eV/Å² and the improved tangent. FIRE moves it to 0.3 eV/Å or for 25 steps, and then, with its top image climbing and looser limits for the others, to 0.04 eV/Å or for 80 steps. A band that passes a resting place is split there. A top image that hasn't settled is then moved on its own, by BFGS. A hop is given up if its ends relax to other places, if over 0.12 eV/Å is left on its top image, or if an atom jumps over 2.2 Å between images. In a larger cell BFGS relaxes each form and saddle to 0.01 eV/Å or for 110 steps, with a saddle kept from moving along its unstable mode, or along its band if none is found. It counts as lost there if its fastest atom's distance to one of its 4 nearest neighbours changes by over 0.3 Å. Any band still running 120 minutes into the search is stopped, and so is any relaxation at 180 minutes.", "Fixed settings of the denser bands in PET-MAD: up to 12 hops that still have no saddle, and may decide the easiest path or the barrier that was asked for, get such bands from two starts, and keep the lower. Those have 7 to 35 images between their ends, whatever number the run has set, and springs of 5 eV/Å². FIRE moves them whole for up to 250 steps, and only then do their top images climb, by BFGS. They are given up 220 minutes into the search, and in this potential the search's other two limits on time are 180 minutes longer than usual.", "Fixed settings of DFT's correction of a hop: it takes up to 10 quasi-Newton steps, which start from the potential's force constants and move no atom over 0.2 Å. They end once the next is predicted to change the energy by under 0.02 eV, or 0.06 after the last that is allowed, and that change is added. A saddle whose first forces reach 0.15 eV/Å (rms) is also tested by a step off it, if any step is left.", "The remaining notes are on the crystal's structure and ground state.", "The gap in r²SCAN+rVV10 is typically 20 to 30% too narrow, by our tests."], "caution": "Some of these results are doubtful; see the notes after them.", "structure": {"cell": {"a": 5.908}, "sites": [["Ca", "4a", 0, 0, 0], ["Se", "4b", 0.5, 0.5, 0.5]], "relaxed_in": "r²SCAN+rVV10", "starting_structure": "a measured one from the Crystallography Open Database"}, "values": {"barrier_eV": 1.81, "path_crosses_the_crystal": "in all three directions", "hops_calculated_in_DFT": [{"between": "two Ca sites", "length_Å": 4.18, "direction": "along ⟨110⟩", "saddle_above_the_lowest_form_eV": 1.81}], "neighbours_of_the_moving_ion": {"at_the_limiting_saddle": "2 Se at 2.62 Å, 4 more Se at 3.40 to 3.44 Å and 4 Ca at 3.69 Å", "nearest_other_atom_there": "Se at 4.70 Å", "nearest_Se_there_had_they_not_moved": "2.09 Å", "nearest_Se_when_it_is_on_its_lattice_site": "6 at 2.95 Å"}, "size_correction_in_the_barrier_eV": -0.1, "by_the_learned_potential_alone": {"barrier_eV": 1.79, "energies_along_the_limiting_hop_without_size_correction_eV": [0.0, 0.32, 0.98, 1.6, 1.89, 1.68, 1.06, 0.34, 0.0], "limiting_hop_bows_by_Å": 0.0}}, "ground_state": {"method": "r²SCAN+rVV10", "program": "dft", "energy_above_hull_meV_per_atom": 0, "magnetic_order": "none"}, "notes_on_the_results": {"notes": ["For the vacancy and the saddle, DFT's energy is that of a structure which the potential relaxed and DFT didn't, since DFT's forces on it were already small.", "On the potential's vacancy and saddle, r²SCAN+rVV10 found forces of 0.04 eV/Å (rms), for which the change from relaxing, under 0.02 eV, was only estimated.", "In the supercell the potential has 1.89 eV for the saddle that limits its own easiest path, and on the same structures, with no atom moved, a second potential, PET-OMat, has 1.75 eV.", "The search follows a limited number of forms and hops, and can miss a lower path. Of 2 candidate hops, 1 was followed to a saddle. The search dropped 1 of the 2 beforehand, for lying over about 5 eV halfway or for sliding to another resting place."]}, "run_times": {"this_property": ["The learned potential PET-MAD, relaxations and nudged elastic bands for a vacancy's hops, then single points of the smaller cell in PET-OMat (53 atoms, at least 1 path, minima and saddles relaxed again with 323 atoms): 87 s on 16 vCPUs (AMD EPYC).", "The learned potential PET-MAD, finite-difference Hessian to precondition DFT's steps, 2 runs (53 atoms): 48 to 49 s each on 4 vCPUs (AMD EPYC).", "r²SCAN+rVV10 single point, 2 runs (53 atoms, 1 k-point, charged cell): 30 to 33 s each on 4 vCPUs (AMD EPYC).", "Together these used 34 vCPU-minutes."]}}